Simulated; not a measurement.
{"formula": "Sc6Sn2C", "space_group": "Fm-3m", "property": "plasma frequency and Fermi velocity", "method": {"name": "r²SCAN", "program": "The DFT code and BoltzTraP2 26.3.1", "known_error": "In our tests on 28 metals, its plasma frequencies missed the measured ones by 13% in the median and were mostly too high, most of all in the magnets Fe and FeSn, at 1.7 and 2.6 times the measured."}, "notes": ["BoltzTraP2 interpolated the bands from 47 irreducible k-points. The sums over the Fermi surface are at 300 K, without spin–orbit coupling. The plasma frequency is Drude's, unscreened. All electrons are taken to have one mean free path λ, which isn't calculated. Correlations that make electrons heavier are left out.", "These are the figures of the magnetic order that is given, and can change much with that order."], "caution": "The crystal's structure or ground state is in some doubt; see the notes after the results.", "structure": {"cell": {"a": 9.057}, "sites": [["Sc", "24e", 0.2469, 0, 0], ["Sn", "8c", 0.25, 0.25, 0.25], ["C", "4a", 0, 0, 0]], "relaxed_in": "r²SCAN", "starting_structure": "a calculated one from the Alexandria database"}, "values": {"plasma_frequency_eV": 2.53, "rms_fermi_velocity_1e5_m_per_s": 2.35, "resistivity_times_mean_free_path_1e-16_ohm_m2": 19.2, "spin_polarisation_of_current_percent": 5}, "ground_state": {"method": "r²SCAN", "program": "dft", "energy_above_hull_meV_per_atom": 39, "magnetic_order": "ferromagnetic"}, "notes_on_the_results": {"notes": ["The mean plasma frequency is 1.83 eV for the majority spin and 1.74 eV for the minority spin, which add in squares. In these sums the two spins have 0.63 and 0.29 states per eV and atom, with root-mean-square velocities of 2.05 and 2.89 × 10⁵ m/s. With one relaxation time, the current's spin polarisation is 5%, in favour of the majority spin.", "The remaining notes are on the crystal's structure and ground state.", "DFT often gives a metal weak moments that the real one lacks, so this one's may not be real."]}, "run_times": {"this_property": ["r²SCAN single point with band energies (9 atoms, 8×8×8 k-mesh, bands at 22 k-points, spin-polarised): 20 s on 4 vCPUs (AMD EPYC).", "r²SCAN single point with band energies, 2 runs (9 atoms, 8×8×8 k-mesh, spin-polarised): 10 s (bands at 47 k-points) and 27 s (bands at 320 k-points) on 16 vCPUs (AMD EPYC).", "BoltzTraP2, band interpolation and Boltzmann transport, 2 runs (9 atoms): 7 s (11 bands, 22 irreducible k-points) and 7 s (12 bands, 47 irreducible k-points) on 4 vCPUs (AMD EPYC).", "Together these used 12 vCPU-minutes."]}}